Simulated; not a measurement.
{"formula": "MgGe(PO4)2", "space_group": "C2/m", "property": "refractive index and optical absorption", "method": {"name": "r²SCAN by independent particles, moved to HSE06's gap, without excitons, local fields, phonons or spin–orbit coupling", "program": "dft", "known_error": "In our tests on 54 crystals with direct gaps over 1.2 eV, it missed the refractive index measured below the gap by 3% on average, while Abbe numbers were about a quarter too high, and absorption near the edge was often only half the measured."}, "notes": ["The remaining notes are on the crystal's structure and ground state.", "The gap in r²SCAN is typically 20 to 30% too narrow, by our tests."], "structure": {"cell": {"a": 7.677, "b": 5.141, "c": 6.363, "beta": 91.11}, "sites": [["Mg", "2a", 0, 0, 0], ["Ge", "2c", 0, 0, 0.5], ["P", "4i", 0.3489, 0, 0.2656], ["O", "4i", 0.2349, 0, 0.4608], ["O", "4i", 0.2527, 0, 0.0609], ["O", "8j", 0.0312, 0.2522, 0.7204]], "relaxed_in": "r²SCAN", "starting_structure": "a calculated one, made by putting other elements into a structure from the Materials Project or the Crystallography Open Database and relaxing it with the learned potential PET-OMat"}, "values": {"refractive_index_at_long_wavelengths": 1.68, "electronic_permittivity": 2.83, "refractive_index_at_589_nm": 1.69, "refractive_index_at_589_nm_by_polarisation": {"along b": 1.68, "at 23° from a": 1.69, "at 24° from c": 1.71}, "birefringence_at_long_wavelengths": 0.03, "birefringence_at_589_nm": 0.03, "abbe_number": 75, "onset_of_direct_absorption_at_1_per_μm_eV": 6.23, "onset_above_band_gap_eV": 0.71, "onset_of_direct_absorption_at_10_per_μm_eV": 7.25, "direct_absorption_at_589_nm_per_μm": 0, "efficiency_of_an_ideal_solar_cell_0.5_μm_thick_by_direct_absorption_percent": 0.0}, "ground_state": {"method": "r²SCAN", "program": "dft", "energy_above_hull_meV_per_atom": 29, "magnetic_order": "none"}, "notes_on_the_results": {"notes": ["Every transition is moved up by 1.21 eV, which makes the least direct gap 5.65 eV, as in HSE06. The band gap in HSE06 is 5.52 eV, and without phonons nothing is absorbed between the two.", "The transition across r²SCAN's least direct gap, at Γ, is weak: its Kane energy 2|p|²/m is 0.16 eV, as a mean over polarisations. The first transition at that point whose mean Kane energy is 1 eV or more lies 1.75 eV higher.", "Direct absorption that is under 1 per μm, but can still matter in a thick piece, begins at the least direct gap of 5.65 eV.", "Some polarisation reaches 1 per μm at 5.90 eV, and at 7.01 eV all of them do, a spread of 1.10 eV. The first polarisation lies along b and the last at 27° from c, 90° apart. In between, the strongest absorption falls back to 1.7 per μm, at 6.68 eV.", "Up to 13 eV, the mean ε₂, smoothed, has a peak of 1.1 at 7.8 eV.", "The onsets share the error of HSE06's gap. In our tests on crystals other than halides to which it gave 4 to 6 eV, HSE06 missed 14 measured band gaps by 0.4 eV on average, nearly always too narrow, and 28 edges of absorption by as much, either way."]}, "run_times": {"this_property": ["HSE06 single point with band energies (12 atoms, 48 k-points, bands at 3 k-points): 12 s on 16 vCPUs (AMD EPYC).", "r²SCAN single point with independent-particle optics, 2 runs (12 atoms, 144 k-points): 14 s (1 k-point for the optics, 20 empty bands) and 2.4 min (31 empty bands) on 4 vCPUs (AMD EPYC).", "Together these used 14 vCPU-minutes."]}}